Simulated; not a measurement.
{"formula": "Sc2RhGeSi", "space_group": "C2/m", "property": "relaxed structure and formation energy", "method": {"name": "r²SCAN", "program": "dft", "known_error": "On alloys and other crystals with few anions or none in our tests, it missed measured formation enthalpies by 0.05 eV per atom and volumes by 1.5% on average. Its competing phases and elements may have used any of our builds. Put on one zero, their energies agreed within 0.13 meV per atom in nine of ten, but about one magnetic run in fifty ended in another state."}, "notes": ["A learned potential took the relaxation's first steps, and DFT finished it. No distortion of lower symmetry was looked for, except any that an order of spins or orbitals brings, so the crystal may be unstable against one.", "The hull is built from a list of measured and predicted phases of these elements, in the same method. Most of those were relaxed by a learned potential and then loosely by DFT, which in a few left the potential's cell as it was.", "In our tests the cohesive energies of 22 transition metals missed by 0.4 eV per atom on average, and a compound carries its elements' errors in proportion.", "The states at the Fermi level are averaged over about 0.1 eV.", "A label such as Sc1 counts that element's sites, in the structure's order.", "The formation energy is relative to hcp Sc (ferromagnetic in r²SCAN, unlike the real metal; the moments lower that metal by about 40 meV per Sc atom), fcc Rh, diamond Ge and diamond Si.", "Our list of phases has no other structure of this formula, so none was compared."], "structure": {"cell": {"a": 10.129, "b": 4.044, "c": 9.623, "beta": 118.27}, "sites": [["Sc", "4i", 0.0005, 0, 0.1715], ["Sc", "4i", 0.1805, 0, 0.6107], ["Rh", "4i", 0.2718, 0, 0.1245], ["Ge", "4i", 0.4738, 0, 0.6215], ["Si", "4i", 0.3628, 0, 0.9306]], "relaxed_in": "r²SCAN", "before_relaxation": {"source": "a guess, made by putting other elements into another crystal's structure, and relaxing or resizing it with learned potentials", "space_group": "C2/m", "cell": {"a": 10.13, "b": 4.071, "c": 9.579, "beta": 118.23}, "sites": [["Sc", "4i", 0.0023, 0, 0.1739], ["Sc", "4i", 0.1803, 0, 0.611], ["Rh", "4i", 0.2674, 0, 0.1245], ["Ge", "4i", 0.4727, 0, 0.6207], ["Si", "4i", 0.3639, 0, 0.9343]]}}, "values": {"formation_energy_eV_per_atom": -1.057, "energy_above_hull_meV_per_atom": 5, "cohesive_energy_eV_per_atom": 5.47, "band_gap_eV": 0.0, "states_at_fermi_level_per_eV_per_atom": 0.48, "unenhanced_sommerfeld_coefficient_mJ_per_K2_per_mol_of_atoms": 1.13, "density_g_per_cm3": 5.62, "volume_Å3_per_atom": 17.36, "magnetic_order": "none", "dimensions_of_bonding": 3, "is_polar": false, "nearest_neighbours_Å": {"Rh–Si": 2.35, "Rh–Ge": 2.58, "Sc–Si": 2.74, "Sc–Ge": 2.76}, "neighbours": {"Sc1": "2 Ge at 2.76 Å, 4 Si (2 at 2.87 and 2 at 2.89 Å), 4 Rh (1 at 2.88, 2 at 2.94 and 1 at 2.99 Å) and 4 Sc (1 at 3.30, 1 at 3.38 and 2 at 3.54 Å) [1 more Si at 3.33 Å]", "Sc2": "1 Si at 2.74 Å, 5 Ge (2 at 2.87, 1 at 2.92 and 2 at 2.95 Å), 2 Rh at 3.11 Å and 7 Sc at 3.25 to 3.73 Å", "Rh": "3 Si (2 at 2.35 and 1 at 2.44 Å), 1 Ge at 2.58 Å, 6 Sc at 2.88 to 3.11 Å and 2 Rh at 3.00 Å", "Ge": "1 Rh at 2.58 Å, 1 Ge at 2.63 Å and 7 Sc at 2.76 to 2.95 Å", "Si": "3 Rh (2 at 2.35 and 1 at 2.44 Å), 1 Si at 2.45 Å and 5 Sc (1 at 2.74, 2 at 2.87 and 2 at 2.89 Å)"}, "shortest_distances_of_other_pairs_Å": {"Ge–Si": 3.64}, "lowest_mixture_of_other_formulas": [{"formula": "ScRhSi", "space_group": "Pnma", "share_of_atoms": 0.6, "formation_energy_eV_per_atom": -1.174, "structure_is_from": "the Materials Project"}, {"formula": "ScGe", "space_group": "Cmcm", "share_of_atoms": 0.4, "formation_energy_eV_per_atom": -0.895, "structure_is_from": "the Materials Project"}], "energy_above_that_mixture_meV_per_atom": 5}, "notes_on_the_results": {"notes": ["The relaxed crystal is itself among the listed phases, one built by analogy with a form of Sc₂CoGeSi.", "No lower state came from starting with parallel or opposed spins."]}, "run_times": {"relaxation_and_ground_state": ["The learned potential PET-MAD, first guess at the structure, which DFT may not use (10 atoms): 12 s on 4 vCPUs (Intel Xeon).", "r²SCAN single point, 4 runs (10 atoms): from 10 s (240 k-points, light settings) to 20 s (64 k-points, spin-polarised) on 4 vCPUs (AMD EPYC), summing to 60 s.", "r²SCAN single point, 9 runs: from 10 s (10 atoms, 240 k-points, spin-polarised, light settings) to 28 s (20 atoms, 120 k-points, spin-polarised, light settings) on 16 vCPUs (AMD EPYC), summing to 2.6 min.", "r²SCAN relaxation (10 atoms, 240 k-points, 6 steps): 16 s on 16 vCPUs (AMD EPYC).", "r²SCAN single point with band energies (10 atoms, 288 k-points, bands at 346 k-points): 15 s on 16 vCPUs (AMD EPYC).", "Together these used 55 vCPU-minutes."]}}